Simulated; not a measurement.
{"film": "amorphous In–Ga–Zn oxide (In:Ga:Zn = 1:3:2)", "defect": "an oxygen vacancy", "method": "Plane-wave PAW DFT in VASP 6.6.1, with the potentials In_d, Ga_d_GW, Zn, O and H, at 450 eV, in a periodic amorphous cell of about 72 metal atoms, made self-consistent at the one k-point (¼, ¼, ¼). Each run begins with a rough one in PBEsol, which in a charged cell gives a BRMIX warning, as it starts from neutral atoms. Every run is a single point at a structure that r²SCAN relaxed in our DFT code, in a cell that a learned potential had quenched. A defect's structure is a minimum from a search about one site. It needn't be the lowest there, nor its charge the stable one. The cell has one defect for about 100 O, and a uniform background cancels any charge. Its O are matched to the perfect film's by the least movement, which also names any vacant site, and a distance from the defect is from the nearest of that site and its H. The O K edge is the absorption of X-rays by one O's 1s electron, in the dipole approximation, as the mean of three polarisations. The cell is made self-consistent, without spin, with a whole 1s electron or half of one taken from that O and from the cell, in the meta-GGA r²SCAN or LAK. With that density held, the empty levels are found at four special k-points. A line's energy is its level, plus the cost in total energy of the whole hole in the same functional, plus one constant for each method, which puts crystalline ZnO's highest peak at 537.6 eV, the median of seven published spectra, which span 1.1 eV. Lines are Gaussians, 1 eV wide at half height, and there are no vibrations or excitations of a second electron. Everything is for 528 to 548 eV. The edge is where the cross-section first reaches 0.25 Mb, the mean energy is weighted by it, and a peak is a maximum that stands out by 3% of the highest. An initial-state shift is the depth of r²SCAN's 1s level with no hole, less the mean in the perfect cell. For that, the levels of the half of the atoms that lie furthest from the defect are aligned with the perfect cell's. The O is the hydroxyl's, or at a vacancy the one within 4 Å whose level the vacancy changes most, up or down. It's compared with the O at the same site of the perfect film. A film's spectrum would be the mean over all its O. The initial-state shifts aren't corrected for the charged defect's periodic images or background. In, Ga and Zn count as bonded to O within 2.65, 2.35 and 2.5 Å, and to H within 2.45, 2.2 and 2.25, and H to O within 1.3.", "film's_making": "The film is modelled by 8 cubic, periodic and stoichiometric cells of 168 atoms, with no surface and no hydrogen of their own. A learned potential cooled each from a melt, at 10 K/ps from 1,900 to 700 K, at no pressure. r²SCAN relaxed the cells to zero pressure, though a cube keeps a shear stress of about 1 GPa, and aged them: it put a vacancy (neutral, and +2) or a proton at each O, or a hydride beside each metal atom, relaxed, undid that and relaxed again, and kept any form that was over 0.04 eV lower with no O–O or metal–metal bond. A wider search can still find lower ones. A sputtered or ALD film isn't made so, and its structure may differ.", "known_errors": "At three sites in r²SCAN with a whole hole, a 3×3×3 mesh in place of the four k-points changed the cross-section by 1% on average, and moved the edge and peaks by at most 0.1 eV, though a faint peak can come or go. No larger cell was tried, and no second code has repeated a spectrum.", "lab_check": "Six measured peaks of crystalline β-Ga₂O₃, In₂O₃ and Mg(OH)₂ were compared with our nearest ones. On the scale that we had fixed beforehand, from the highest peaks of ZnO and MgO, r²SCAN's with a whole hole were 1.0 eV off on average, or 30% of the peaks' spacing, which misses our bar of 15%. That matched different peaks of MgO, so after seeing the spectra we set the scale here on ZnO alone. On it the miss is 0.5 eV (15%) with a whole hole in either functional, which is no fresh test. Half a hole does as well on the oxides, but gives no separate first peak in the hydroxide. The heights weren't checked, and we found no measured spectrum of a film like these or of a defect.", "series": "O K edges: oxygen vacancies in amorphous In–Ga–Zn oxide (In:Ga:Zn = 1:3:2)", "cell": {"name": "cell 6, site 122", "atoms_with_no_defect": "In12 Ga36 Zn24 O96", "side_Å": 12.77, "film's_density_g/cm³": 5.48}, "charge": "+2", "metals_about_the_vacant_site_in_the_perfect_film": "Ga2Zn", "atoms_within_4_Å_of_the_defect_or_described_below,_by_their_numbers_in_this_cell,_xyz_in_Å": "the vacant site: 0.00 0.00 0.00; Ga 20: -1.09 -1.53 -0.75; Zn 59: -1.37 1.48 -0.78; Ga 29: 2.16 -0.08 0.27; O 116: -1.00 -0.08 -2.09; O 102: -2.31 -0.19 0.19; O 121: 1.95 0.34 -1.52; O 161: -0.39 0.13 2.58; O 110: 1.96 1.44 1.26; O 99: -0.52 2.63 0.54; O 126: 0.49 -2.08 -1.75; O 118: -0.93 -2.47 0.87; O 133: 1.94 -1.84 0.83; Ga 28: 0.84 -0.54 -2.75; Ga 36: -2.13 -0.15 2.03; In 6: 0.42 2.11 2.44; Ga 43: 0.67 -2.92 1.69; O 141: 0.15 2.67 -2.18; Zn 49: 1.99 2.18 -2.33; Ga 12: 0.42 3.69 -0.63; O 80: -2.44 -2.50 -1.70", "O": "atom 102", "is": "the most changed O within 4 Å", "neighbours_(and_how_many_O_each_metal_has)": "Ga at 1.86 Å (4 O), Ga at 2.04 Å (5 O), Zn at 2.14 Å (5 O), In at 2.41 Å (6 O)", "from_the_defect_Å": 2.33, "in_the_perfect_film": "Ga at 1.84 Å (4 O), Ga at 2.08 Å (5 O), In at 2.18 Å (6 O)", "moved_from_there_Å": 0.27, "initial-state_shift_in_r²SCAN_eV": 0.77, "of_which_the_change_from_the_perfect_film_eV": 0.69, "absorption_in_the_perfect_film": {"cross-section_in_Mb_at_every_0.5_eV_from_528_eV": {"r²SCAN, whole hole": "0.00 0.00 0.00 0.00 0.00 0.00 0.03 0.09 0.20 0.39 0.64 0.96 1.20 1.21 1.16 0.98 0.76 0.66 0.63 0.65 0.67 0.64 0.65 0.63 0.63 0.65 0.59 0.47 0.37 0.34 0.32 0.28 0.26 0.25 0.26 0.25 0.24 0.24 0.30 0.39 0.46", "r²SCAN, half a hole": "0.00 0.00 0.00 0.00 0.00 0.02 0.05 0.12 0.21 0.34 0.53 0.82 1.07 1.20 1.28 1.20 1.02 0.85 0.79 0.81 0.78 0.79 0.85 0.84 0.87 0.88 0.76 0.60 0.52 0.47 0.40 0.34 0.31 0.31 0.30 0.27 0.26 0.31 0.40 0.46 0.47", "LAK, whole hole": "0.00 0.00 0.00 0.00 0.00 0.01 0.04 0.11 0.21 0.39 0.65 0.96 1.16 1.17 1.13 0.96 0.74 0.65 0.61 0.61 0.62 0.60 0.61 0.61 0.60 0.62 0.58 0.47 0.37 0.34 0.32 0.29 0.26 0.25 0.26 0.25 0.24 0.24 0.30 0.39 0.46"}, "peaks_in_eV_(and_Mb)": {"r²SCAN, whole hole": "534.2 (1.22), 537.9 (0.67)", "r²SCAN, half a hole": "535.0 (1.28), 540.3 (0.89)", "LAK, whole hole": "534.2 (1.18)"}, "edge_eV": {"r²SCAN, whole hole": 532.16, "r²SCAN, half a hole": 532.16, "LAK, whole hole": 532.12}, "mean_energy_eV": {"r²SCAN, whole hole": 538.22, "r²SCAN, half a hole": 538.54, "LAK, whole hole": 538.22}}, "absorption_with_the_defect": {"cross-section_in_Mb_at_every_0.5_eV_from_528_eV": {"r²SCAN, whole hole": "0.00 0.00 0.00 0.00 0.00 0.00 0.01 0.04 0.12 0.35 0.75 1.09 1.24 1.23 1.16 1.02 0.80 0.64 0.57 0.58 0.66 0.72 0.69 0.68 0.65 0.63 0.56 0.47 0.43 0.38 0.34 0.31 0.28 0.25 0.25 0.25 0.23 0.22 0.22 0.27 0.35", "r²SCAN, half a hole": "0.00 0.00 0.00 0.00 0.00 0.00 0.02 0.07 0.18 0.39 0.62 0.86 1.08 1.25 1.30 1.20 0.99 0.86 0.78 0.77 0.84 0.85 0.85 0.87 0.91 0.85 0.70 0.62 0.56 0.50 0.46 0.40 0.34 0.32 0.31 0.28 0.25 0.24 0.29 0.36 0.41", "LAK, whole hole": "0.00 0.00 0.00 0.00 0.00 0.00 0.01 0.05 0.14 0.39 0.78 1.07 1.21 1.19 1.11 0.99 0.77 0.61 0.55 0.56 0.63 0.68 0.65 0.65 0.63 0.61 0.54 0.46 0.42 0.37 0.33 0.31 0.28 0.25 0.25 0.24 0.23 0.21 0.22 0.27 0.35"}, "peaks_in_eV_(and_Mb)": {"r²SCAN, whole hole": "534.2 (1.25), 538.5 (0.72)", "r²SCAN, half a hole": "535.0 (1.30), 540.0 (0.91)", "LAK, whole hole": "534.1 (1.22), 538.5 (0.68)"}, "edge_eV": {"r²SCAN, whole hole": 532.34, "r²SCAN, half a hole": 532.19, "LAK, whole hole": 532.28}, "mean_energy_eV": {"r²SCAN, whole hole": 538.11, "r²SCAN, half a hole": 538.45, "LAK, whole hole": 538.08}}, "change_from_the_perfect_film_eV": {"edge": {"r²SCAN, whole hole": 0.19, "r²SCAN, half a hole": 0.03, "LAK, whole hole": 0.16}, "mean energy": {"r²SCAN, whole hole": -0.11, "r²SCAN, half a hole": -0.09, "LAK, whole hole": -0.14}}, "run_times": ["r²SCAN ground state, with core levels and field gradients, in VASP, 2 runs (167 to 168 atoms): 998 to 1,169 s each on 16 vCPUs (AMD EPYC).", "r²SCAN single point with a core hole, and its absorption at that density, in VASP, 2 runs (167 to 168 atoms): 1,410 to 2,187 s each on 16 vCPUs (AMD EPYC).", "r²SCAN single point with half a core hole, and its absorption at that density, in VASP, 2 runs (167 to 168 atoms): 1,929 to 2,881 s each on 16 vCPUs (AMD EPYC, Intel Xeon).", "LAK single point with a core hole, and its absorption at that density, in VASP, 2 runs (167 to 168 atoms): 1,568 to 2,715 s each on 16 vCPUs (AMD EPYC).", "LAK ground state, with core levels and field gradients, in VASP, 2 runs (167 to 168 atoms): 492 to 613 s each on 16 vCPUs (AMD EPYC, Intel Xeon)."]}